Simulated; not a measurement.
{"formula": "Mg3PtBi", "space_group": "P2_1/m", "property": "plasma frequency and Fermi velocity", "method": {"name": "r²SCAN", "program": "The DFT code and BoltzTraP2 26.3.1", "known_error": "In our tests on 28 metals, its plasma frequencies missed the measured ones by 13% in the median and were mostly too high, most of all in the magnets Fe and FeSn, at 1.7 and 2.6 times the measured."}, "notes": ["BoltzTraP2 interpolated the bands from 708 irreducible k-points. The sums over the Fermi surface are at 300 K, without spin–orbit coupling. The plasma frequency is Drude's, unscreened. All electrons are taken to have one mean free path λ, which isn't calculated. Correlations that make electrons heavier are left out."], "caution": "The crystal's structure or ground state is in some doubt; see the notes after the results.", "values": {"plasma_frequency_eV": 3.67, "rms_fermi_velocity_1e5_m_per_s": 6.75, "resistivity_times_mean_free_path_1e-16_ohm_m2": 26.9, "lowest_plasma_frequency_eV": 2.12, "highest_plasma_frequency_eV": 4.39, "resistivity_times_mean_free_path_along_best_axis_1e-16_ohm_m2": 19.6, "resistivity_times_mean_free_path_along_worst_axis_1e-16_ohm_m2": 64.3}, "structure": {"cell": {"a": 7.239, "b": 4.347, "c": 7.604, "beta": 108.77}, "sites": [["Mg", "2e", 0.0342, 0.25, 0.2358], ["Mg", "2e", 0.3125, 0.25, 0.9413], ["Mg", "2e", 0.6926, 0.25, 0.396], ["Pt", "2e", 0.075, 0.25, 0.6119], ["Bi", "2e", 0.6602, 0.25, 0.7886]], "relaxed_in": "r²SCAN", "starting_structure": "a calculated one from the Alexandria database"}, "ground_state": {"method": "r²SCAN", "program": "dft", "energy_above_hull_meV_per_atom": 91, "magnetic_order": "none"}, "notes_on_the_results": {"notes": ["The plasma frequency is 4.39 eV along b, 4.08 at 13° from a and 2.12 at 13° from the normal to the ab plane, with a root mean square of 3.67. On their own k-mesh, these sums have 0.26 states per eV and atom at the Fermi level.", "The resistivity times λ is 19.6 × 10⁻¹⁶ Ω m² along b, 22.3 at 12° from a and 64.3 at 12° from the normal to the ab plane, with a harmonic mean of 26.9.", "The remaining notes are on the crystal's structure and ground state.", "The crystal's relaxation moved far from the starting structure."]}, "run_times": {"this_property": ["r²SCAN single point with band energies, 5 runs (10 atoms, 200 k-points): from 8 s (bands at 100 k-points) to 19 s (bands at 708 k-points) on 16 vCPUs (AMD EPYC), summing to 70 s.", "BoltzTraP2, band interpolation and Boltzmann transport, 3 runs (10 atoms): from 5 s (4 bands, 100 irreducible k-points) to 7 s (5 bands, 273 irreducible k-points) on 4 vCPUs (AMD EPYC), summing to 18 s.", "Together these used 20 vCPU-minutes."]}}